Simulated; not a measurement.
{"formula": "Ge3Te2Se", "space_group": "P3m1", "property": "surface energy and band edges", "of": {"face": "(1 0 -1 0)", "terminations": ["half a plane of GeSe, with GeTe at 1.18 Å beneath it as cut", "half a plane of GeSe, with GeTe at 1.18 Å beneath it as cut"]}, "method": {"name": "r²SCAN+rVV10 on a slab, with HSE06 for the band edges that are marked so", "program": "dft", "known_error": "In our tests on ten faces, ionisation energies were on average 0.4 eV off in HSE06 and 0.8 in r²SCAN, and up to 1.1 and 1.7 too low (MgO), and seven faces' affinities 0.3 and 0.4 eV off on average, and up to 0.9 and 1.2; the surface energy is untested."}, "notes": ["The cut leaves half of one plane on each side, and a face that ends in a whole plane can have very different values.", "The cut breaks 11.5 Ge–Te (2.80 to 3.21 Å) and 6.9 Ge–Se (2.67 to 3.11 Å) bonds per nm², for the two new faces together.", "The slab's two sides end in the same planes, but their atoms may lie differently, so its energy and stress are their means, and any pair of numbers has one for each.", "The slab is bare and stoichiometric. A learned potential (PET-OMat) chose its cut and starting positions, from which r²SCAN+rVV10 relaxed it, with its middle held. A reconstruction may have been missed.", "The remaining notes are on the crystal's structure and ground state.", "Without spin–orbit coupling, a narrow gap in r²SCAN+rVV10 of a compound of Sb, Te, Hg or Tl can be too wide as well as too narrow.", "With spin–orbit coupling a gap in r²SCAN+rVV10 is usually too narrow, so it needn't be nearer the real one than the gap without."], "caution": "The crystal's structure or ground state is in some doubt; see the notes after the results.", "values": {"mean_surface_energy_J_per_m2": 0.5, "ionisation_energy_eV": [4.69, 4.68], "electron_affinity_eV": [4.12, 4.11], "ionisation_energy_hse06_eV": [4.73, 4.71], "electron_affinity_hse06_eV": [3.99, 3.97], "mean_tensile_surface_stress_averaged_over_directions_N_per_m": 0.3, "outer_atoms_move_out_from_slab_middle_A": [{"Se": -0.31, "Ge": -0.29}, {"Ge": -0.28, "Se": -0.3}]}, "structure": {"cell": {"a": 4.093, "c": 10.596}, "sites": [["Ge", "1a", 0, 0, 0], ["Ge", "1b", "1/3", "2/3", 0.309], ["Ge", "1c", "2/3", "1/3", 0.6558], ["Te", "1a", 0, 0, 0.4506], ["Te", "1b", "1/3", "2/3", 0.797], ["Se", "1c", "2/3", "1/3", 0.1179]], "relaxed_in": "r²SCAN+rVV10", "starting_structure": "a calculated one from the Open Quantum Materials Database", "slab": {"atoms": 72, "thickness_A": 21.3, "surface_cell": {"a": 8.19, "b": 10.6, "gamma": 90.0}}}, "ground_state": {"method": "r²SCAN+rVV10", "program": "dft", "energy_above_hull_meV_per_atom": 45, "magnetic_order": "none"}, "notes_on_the_results": {"notes": ["The values leave out spin–orbit coupling, which takes the crystal's gap from 0.57 to 0.42 eV, and can move both band edges.", "Another cut of this face gives 0.52 J/m², as the mean of its two sides.", "The remaining notes are on the crystal's structure and ground state.", "Learned potentials relaxed some other structures of this formula and put them higher, and DFT didn't calculate them, so one may still be lower."]}, "run_times": {"this_property": ["The learned potential PET-OMat, first guess at the structure, which DFT may not use (6 atoms): 9 s on 4 vCPUs (AMD EPYC).", "The learned potential PET-OMat, screening and relaxations of candidate slabs, 6 runs (at most 128 atoms): from 28 s (1 face) to 2.9 min (13 faces) on 16 vCPUs, summing to 7.4 min.", "r²SCAN+rVV10 single point, 38 runs: from 12 s (12 atoms, 196 k-points, cell with vacuum) to 7.1 min (84 atoms, 35 k-points, cell with vacuum) on 16 vCPUs, summing to 71 min.", "r²SCAN+rVV10 single point, 8 runs: from 11 s (6 atoms, 196 k-points) to 57 s (12 atoms, 140 k-points) on 4 vCPUs (AMD EPYC), summing to 3.9 min.", "r²SCAN+rVV10 relaxation in a fixed cell, 6 runs (cell with vacuum): from 44 s (24 atoms, 18 k-points, 6 steps) to 2.7 min (72 atoms, 9 k-points, 7 steps) on 16 vCPUs (AMD EPYC), summing to 10 min.", "r²SCAN+rVV10 single point with band energies, 3 runs (cell with vacuum): from 78 s (36 atoms, 21 k-points, bands at 21 k-points) to 3.5 min (72 atoms, 12 k-points, bands at 14 k-points) on 16 vCPUs (AMD EPYC), summing to 8.0 min.", "r²SCAN+rVV10 single point with band energies (6 atoms, 144 k-points, bands at 1 k-point): 10 s on 4 vCPUs (AMD EPYC).", "HSE06 single point with band energies (6 atoms, 144 k-points, bands at 7 k-points): 41 s on 16 vCPUs (AMD EPYC).", "HSE06 single point (24 atoms, 8 k-points, cell with vacuum): 12 min on 16 vCPUs (AMD EPYC).", "HSE06 single point, 2 runs (48 atoms, 4 k-points, cell with vacuum): 2.1 to 2.2 min each on 16 vCPUs (AMD EPYC).", "Together these used 31 vCPU-hours.", "These runs were for 12 cuts of its faces together."]}}